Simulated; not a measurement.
{"formula": "CeCrPO", "space_group": "P4/nmm", "property": "plasma frequency and Fermi velocity", "method": {"name": "r²SCAN", "program": "The DFT code and BoltzTraP2 26.3.1", "known_error": "In our tests on 28 metals, its plasma frequencies missed the measured ones by 13% in the median and were mostly too high, most of all in the magnets Fe and FeSn, at 1.7 and 2.6 times the measured."}, "notes": ["BoltzTraP2 interpolated the bands from 384 irreducible k-points. The sums over the Fermi surface are at 300 K, without spin–orbit coupling, averaged over magnetic domains. The plasma frequency is Drude's, unscreened. All electrons are taken to have one mean free path λ, which isn't calculated. Correlations that make electrons heavier are left out.", "These are the figures of the magnetic order that is given, and can change much with that order.", "Where Ce's 4f states lie at the Fermi level, their correlation can make the real velocity and plasma frequency far lower.", "The remaining notes are on the crystal's structure and ground state.", "r²SCAN leaves the 4f electron of trivalent Ce at the Fermi level, which can make an insulator a metal. A partly filled 4f shell has several states in r²SCAN, and a calculation can end in one that is up to 0.1 eV per atom above the lowest.", "r²SCAN can give a metal moments that are too large, or that the real one lacks, and can choose the wrong order."], "caution": "Some of these results are doubtful; see the notes after them.", "values": {"plasma_frequency_eV": 1.72, "rms_fermi_velocity_1e5_m_per_s": 1.58, "resistivity_times_mean_free_path_1e-16_ohm_m2": 30.2, "lowest_plasma_frequency_eV": 0.18, "highest_plasma_frequency_eV": 2.1, "resistivity_times_mean_free_path_along_best_axis_1e-16_ohm_m2": 20.2, "resistivity_times_mean_free_path_along_worst_axis_1e-16_ohm_m2": null}, "structure": {"origin_choice": 2, "cell": {"a": 3.902, "c": 8.571}, "sites": [["Ce", "2c", 0.25, 0.25, 0.3528], ["Cr", "2a", 0.75, 0.25, 0], ["P", "2c", 0.25, 0.25, 0.8333], ["O", "2b", 0.75, 0.25, 0.5]], "relaxed_in": "r²SCAN", "starting_structure": "a calculated one from the Open Quantum Materials Database"}, "ground_state": {"method": "r²SCAN", "program": "dft", "energy_above_hull_meV_per_atom": 0, "magnetic_order": "antiferromagnetic", "kind_of_order_is_decided_in_this_method": false}, "notes_on_the_results": {"notes": ["The plasma frequency is 2.10 eV in the ab plane and 0.18 along c, with a root mean square of 1.72. On their own k-mesh, these sums have 0.74 states per eV and atom at the Fermi level.", "The resistivity times λ is 20.2 × 10⁻¹⁶ Ω m² in the ab plane and 2700 along c, with a harmonic mean of 30.2. A product of over 999 isn't given as a value, since it is only rough, and the k-mesh's noise can make it far too low.", "A plasma frequency under 0.2 eV may be mostly the k-mesh's noise.", "The remaining notes are on the crystal's structure and ground state.", "The magnetic order is undecided, since the lowest states are too close to rank with confidence.", "In its magnetic order, a distortion shifts atoms by up to 0.01 Å, which is averaged out in the structure that is given."]}, "run_times": {"this_property": ["r²SCAN single point with band energies, 5 runs (16 atoms, 324 k-points, spin-polarised): from 34 s (bands at 320 k-points) to 80 s (bands at 384 k-points) on 16 vCPUs, summing to 4.2 min.", "BoltzTraP2, band interpolation and Boltzmann transport, 3 runs (16 atoms, 28 bands): from 5 s (154 irreducible k-points) to 10 s (384 irreducible k-points) on 4 vCPUs (AMD EPYC), summing to 22 s.", "Together these used 69 vCPU-minutes."]}}